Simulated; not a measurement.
{"formula": "Cr3O5", "space_group": "C2/c", "property": "plasma frequency and Fermi velocity", "method": {"name": "r²SCAN+U (U = 1 eV on Cr)", "program": "The DFT code and BoltzTraP2 26.3.1", "known_error": "In our tests on 28 metals, its plasma frequencies missed the measured ones by 13% in the median and were mostly too high, most of all in the magnets Fe and FeSn, at 1.7 and 2.6 times the measured."}, "notes": ["BoltzTraP2 interpolated the bands from 7676 irreducible k-points. The sums over the Fermi surface are at 300 K, without spin–orbit coupling. The plasma frequency is Drude's, unscreened. All electrons are taken to have one mean free path λ, which isn't calculated. Correlations that make electrons heavier are left out.", "These figures depend on the U, and this method can leave a real Mott insulator metallic.", "These are the figures of the magnetic order that is given, and can change much with that order.", "The remaining notes are on the crystal's structure and ground state.", "r²SCAN+U can choose the wrong magnetic order, or give one to a crystal that really has none."], "caution": "Some of these results are doubtful; see the notes after them.", "structure": {"cell": {"a": 9.708, "b": 5.009, "c": 6.999, "beta": 111.78}, "sites": [["Cr", "4a", 0, 0, 0], ["Cr", "8f", 0.1263, 0.4934, 0.2145], ["O", "4e", 0, 0.8005, 0.25], ["O", "8f", 0.0821, 0.3408, 0.4459], ["O", "8f", 0.1877, 0.1532, 0.1543]], "relaxed_in": "r²SCAN+U (U = 1 eV on Cr)", "starting_structure": "a calculated one from the Open Quantum Materials Database"}, "values": {"plasma_frequency_eV": 0.7, "rms_fermi_velocity_1e5_m_per_s": 1.3, "resistivity_times_mean_free_path_1e-16_ohm_m2": 144, "lowest_plasma_frequency_eV": 0.29, "highest_plasma_frequency_eV": 1.09, "resistivity_times_mean_free_path_along_best_axis_1e-16_ohm_m2": 61.5, "resistivity_times_mean_free_path_along_worst_axis_1e-16_ohm_m2": 600, "spin_polarisation_of_current_percent": 100}, "ground_state": {"method": "r²SCAN+U", "program": "dft", "energy_above_hull_meV_per_atom": 11, "magnetic_order": "ferromagnetic"}, "notes_on_the_results": {"notes": ["The plasma frequency is 1.09 eV at 11° from a, 0.41 along b and 0.29 at 11° from the normal to the ab plane, with a root mean square of 0.70.", "The resistivity times λ is 61.5 × 10⁻¹⁶ Ω m² at 10° from the normal to the bc plane, 342 along b and 600 at 10° from c, with a harmonic mean of 144.", "The mean plasma frequency is 0.70 eV for the majority spin and 0.00 eV for the minority spin, which add in squares. In these sums the two spins have 0.11 and 0.00 states per eV and atom. With one relaxation time, the current's spin polarisation is 100%, in favour of the majority spin.", "In this method it has few carriers, whose number rests on a slight overlap of the bands, so these figures are only rough.", "The remaining notes are on the crystal's structure and ground state.", "The crystal comes out as a metal with its U, which suits insulators: a U favours moments, and an order of charges or orbitals that would open a gap can be missed."]}, "run_times": {"this_property": ["r²SCAN+U single point with band energies, 26 runs (16 atoms, 540 k-points, spin-polarised): from 28 s (bands at 140 k-points) to 87 s (bands at 590 k-points) on 16 vCPUs (AMD EPYC), summing to 22 min.", "BoltzTraP2, band interpolation and Boltzmann transport, 4 runs (16 atoms, 4 bands): from 4 s (140 irreducible k-points) to 41 s (2,822 irreducible k-points) on 4 vCPUs (AMD EPYC), summing to 58 s.", "BoltzTraP2, band interpolation and Boltzmann transport (16 atoms, 4 bands, 7,676 irreducible k-points): 2.5 min on 32 vCPUs (AMD EPYC).", "Together these used 7.2 vCPU-hours."]}}